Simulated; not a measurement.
{"formula": "Cu2MgSiTe4", "space_group": "I-42m", "property": "phonon spectrum", "method": {"name": "harmonic phonons by finite displacements in r²SCAN+rVV10", "program": "The DFT code for the forces and phonopy 4.13 for the interpolation, with our own scripts for the force constants and sums", "known_error": "In our tests of r²SCAN on insulators without moments, the highest optical frequency at Γ, without any longitudinal shift, was typically 1.3% from the measured one (91 crystals) and the entropy at 298 K 1.2% (62), with nine in ten within about 6 and 4%, but one soft polar mode was 30% too low."}, "notes": ["The force constants are from frozen waves at 4 distinct wavevectors, on a superlattice that is at least 12 Å across.", "The LO–TO splitting is from Born charges and ε∞ found by perturbation theory with r²SCAN.", "The optical frequencies at Γ are without the shift of the longitudinal modes.", "The sums over the modes are given whether or not the crystal survives to each temperature, and leave out anharmonicity and thermal expansion.", "An instability between the calculated wavevectors could be missed, as could a weak one to a uniform strain.", "The Debye temperature is that of a Debye spectrum with the same mean frequency, and can lie far from the usual one, which rests on the sound waves.", "The dispersion's lines are in the reciprocal axes of the conventional cell, and run from Γ up to the wave that doubles the primitive cell. A point with * is interpolated, which is least sure for the lowest branches, and can make a real mode imaginary. At ζ = 0 the longitudinal modes have their shift for that direction.", "Wavevectors q are in the reciprocal axes of the conventional cell.", "The values leave out spin–orbit coupling.", "The remaining notes are on the crystal's structure and ground state.", "r²SCAN+rVV10 puts Cu's and Ag's filled d levels too high, so such a compound's gap is typically 0.6 to 1.1 eV too narrow, and can close.", "With spin–orbit coupling a gap in r²SCAN+rVV10 is usually too narrow, so it needn't be nearer the real one than the gap without."], "values": {"has_imaginary_modes": false, "highest_frequency_cm-1": 370, "optical_frequencies_at_gamma_cm-1": [49, 49, 65, 84, 84, 91, 130, 135, 144, 150, 158, 158, 174, 175, 175, 244, 244, 251, 328, 328, 358], "highest_longitudinal_frequency_at_gamma_cm-1": 370, "frequencies_at_zone_boundary_cm-1": {"q = (1/2, 1/2, 0)": [36, 43, 45, 47, 48, 57, 72, 78, 115, 124, 131, 138, 158, 162, 163, 166, 174, 178, 246, 246, 258, 332, 348, 358], "q = (1/2, 0, 1/2)": [43, 47, 56, 58, 65, 74, 77, 94, 97, 112, 117, 139, 148, 154, 169, 171, 177, 177, 244, 248, 254, 336, 336, 349], "q = (0, 0, 1)": [43, 43, 51, 52, 52, 69, 69, 70, 93, 98, 149, 150, 158, 159, 159, 166, 176, 176, 245, 245, 251, 341, 341, 370]}, "dispersion_cm-1": {"(ζ, 0, 0)": {"ζ = 0": [0, 0, 0, 49, 49, 65, 84, 84, 91, 130, 135, 144, 150, 158, 158, 174, 175, 177, 244, 251, 258, 328, 334, 358], "ζ = 1/4*": [28, 33, 48, 50, 61, 62, 80, 81, 94, 123, 130, 144, 145, 156, 162, 175, 176, 178, 245, 249, 258, 330, 335, 352], "ζ = 1/2*": [44, 48, 55, 55, 69, 74, 75, 94, 97, 112, 117, 138, 148, 154, 169, 172, 176, 178, 244, 248, 255, 335, 338, 348], "ζ = 3/4*": [45, 50, 53, 56, 59, 70, 70, 80, 99, 103, 132, 143, 155, 155, 169, 169, 174, 177, 246, 248, 249, 339, 340, 360], "ζ = 1": [43, 43, 51, 52, 52, 69, 69, 70, 93, 98, 149, 150, 158, 159, 159, 166, 176, 176, 245, 245, 251, 341, 341, 370]}, "(ζ, ζ, 0)": {"ζ = 0": [0, 0, 0, 49, 49, 65, 84, 84, 91, 130, 135, 144, 150, 158, 158, 174, 175, 177, 244, 251, 258, 328, 334, 358], "ζ = 1/8*": [17, 22, 38, 50, 54, 63, 81, 82, 93, 127, 133, 144, 148, 158, 159, 175, 176, 177, 245, 249, 258, 330, 333, 355], "ζ = 1/4*": [30, 43, 51, 55, 58, 68, 70, 79, 96, 124, 130, 142, 147, 159, 161, 175, 175, 177, 245, 249, 256, 333, 337, 352], "ζ = 3/8*": [38, 47, 50, 51, 54, 58, 68, 79, 106, 126, 131, 139, 153, 161, 162, 171, 174, 178, 246, 249, 255, 332, 345, 355], "ζ = 1/2": [36, 43, 45, 47, 48, 57, 72, 78, 115, 124, 131, 138, 158, 162, 163, 166, 174, 178, 246, 246, 258, 332, 348, 358]}, "(0, 0, ζ)": {"ζ = 0": [0, 0, 0, 49, 49, 65, 84, 84, 91, 130, 135, 145, 150, 158, 158, 174, 175, 175, 244, 244, 253, 328, 328, 370], "ζ = 1/4*": [15, 15, 26, 49, 49, 63, 82, 82, 88, 130, 137, 143, 152, 158, 158, 173, 175, 175, 245, 245, 253, 330, 330, 370], "ζ = 1/2*": [28, 28, 50, 50, 51, 58, 78, 78, 81, 124, 141, 144, 155, 158, 158, 171, 175, 175, 245, 245, 252, 334, 334, 370], "ζ = 3/4*": [39, 39, 51, 51, 53, 70, 72, 72, 78, 112, 146, 148, 157, 159, 159, 168, 176, 176, 245, 245, 251, 339, 339, 369], "ζ = 1": [43, 43, 51, 52, 52, 69, 69, 70, 93, 98, 149, 150, 158, 159, 159, 166, 176, 176, 245, 245, 251, 341, 341, 370]}}, "density_of_states": {"bin_width_cm-1": 20, "percent_of_modes": [0, 3, 16, 12, 4, 4, 9, 9, 17, 0, 0, 0, 12, 0, 0, 0, 7, 5, 1]}, "mean_frequency_cm-1": 155, "mean_frequency_by_element_cm-1": {"Cu": 125, "Mg": 225, "Si": 313, "Te": 113}, "debye_temperature_of_the_mean_frequency_K": 298, "widest_gap_cm-1": 70, "branch_groups": [{"branches": 18, "range_cm-1": [0, 178], "kinetic_energy_percent": {"Te": 62, "Cu": 33}}, {"branches": 3, "range_cm-1": [244, 258], "kinetic_energy_percent": {"Mg": 84, "Te": 15}}, {"branches": 3, "range_cm-1": [328, 370], "kinetic_energy_percent": {"Si": 88, "Te": 10}}], "zero_point_energy_meV_per_atom": 28.9, "vibrational_free_energy_meV_per_atom": {"50 K": 28, "100 K": 22, "200 K": -1, "298 K": -36, "600 K": -184, "1000 K": -440}, "vibrational_entropy_J_per_K_mol_atoms": {"50 K": 6.3, "100 K": 15.4, "200 K": 29.0, "298 K": 38.1, "600 K": 55.0, "1000 K": 67.6}, "isochoric_heat_capacity_J_per_K_mol_atoms": {"50 K": 9.6, "100 K": 16.7, "200 K": 22.0, "298 K": 23.5, "600 K": 24.6, "1000 K": 24.8}, "isochoric_specific_heat_at_298_K_J_per_g_K": 0.272, "mean_on_site_force_constant_N_per_m": {"Cu": 69, "Mg": 78, "Si": 174, "Te": 128}, "rms_displacement_along_one_axis_at_298_K_Å": {"Cu": 0.135, "Mg": 0.132, "Si": 0.102, "Te": 0.109}, "rms_displacement_along_one_axis_at_0_K_Å": {"Cu": 0.053, "Mg": 0.063, "Si": 0.051, "Te": 0.04}, "rms_displacement_by_axis_at_298_K_Å": {"Cu": {"c": 0.139, "perpendicular to c": 0.133}, "Mg": {"c": 0.142, "perpendicular to c": 0.127}, "Si": {"c": 0.098, "perpendicular to c": 0.104}, "Te": {"c": 0.109, "perpendicular to c": 0.109}}}, "structure": {"cell": {"a": 6.11, "c": 11.741}, "sites": [["Cu", "4d", 0, 0.5, 0.25], ["Mg", "2a", 0, 0, 0], ["Si", "2b", 0, 0, 0.5], ["Te", "8i", 0.232, 0.232, 0.3667]], "relaxed_in": "r²SCAN+rVV10", "starting_structure": "a calculated one, made by putting other elements into a structure from the Materials Project or the Crystallography Open Database and relaxing it with the learned potential PET-OMat"}, "ground_state": {"method": "r²SCAN+rVV10", "program": "dft", "energy_above_hull_meV_per_atom": 25, "magnetic_order": "none"}, "notes_on_the_results": {"notes": ["The zone's boundary is listed only where a wave doubles the cell. The softest mode there has 61% of its kinetic energy on Te and 39% on Cu, and moves the atoms mostly perpendicular to c. Cu moves furthest."]}, "run_times": {"this_property": ["r²SCAN+rVV10 single point (8 atoms, 128 k-points): 22 s on 4 vCPUs (AMD EPYC).", "r²SCAN+rVV10 single point, 34 runs: from 11 s (8 atoms, 128 k-points) to 24 s (16 atoms, 64 k-points) on 16 vCPUs (AMD EPYC), summing to 10 min.", "r²SCAN DFPT permittivity and Born charges with their ground state (8 atoms, 5×5×5 k-mesh, further k-points of its own for the field's response): 84 s on 4 vCPUs (AMD EPYC).", "phonopy, phonon spectrum and thermal properties from given force constants (8 atoms): 2 s on 4 vCPUs (Intel Xeon).", "phonopy, phonon density of states from given force constants (8 atoms): 2 s on 4 vCPUs (Intel Xeon).", "phonopy, phonon dispersion from given force constants (8 atoms): 1 s on 4 vCPUs (Intel Xeon).", "Together these used 2.8 vCPU-hours."]}}